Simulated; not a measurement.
{"formula": "Y2Ni3IrP4", "space_group": "P-4m2", "property": "optical response and colour of a metal", "method": {"name": "r²SCAN", "program": "dft", "known_error": "In our tests on 21 metals, its reflectance near 633 nm missed the measured one by 4 percentage points in the median, but by 19 to 28 in copper, TiN and AuAl₂, and in an earlier test by 38 in VN."}, "notes": ["The spectrum is that of independent particles, without local fields or spin–orbit coupling. The free electrons' damping isn't calculated, but taken as 0.1 eV. The transitions between bands are smeared by 0.1 eV, and their lifetimes, which would smooth peaks and dips, are left out.", "A reflectance is a flat surface's at normal incidence, and the colour is that of its mirror reflection in daylight. They and ε are means over polarisations. The film is free-standing and has that mean ε, and the sunlight is AM1.5G. The sphere is far smaller than the wavelength, and a value for a range is a mean over photon energy. The dip is the lowest clear local minimum from 390 to 750 nm, and its place is only rough.", "The lowest plasmon is taken as the first energy at which ε₁ rises through zero with an ε₂ under 2, or under 5 if that zero is sharp. The strongest peak of energy loss can lie far higher. Over 8 eV ε₁ often grazes zero, so the plasmon can be many eV wide, and another zero could have counted. Its energy hasn't been tested against measurement."], "caution": "The crystal's structure or ground state is in some doubt; see the notes after the results.", "structure": {"cell": {"a": 4.002, "c": 9.141}, "sites": [["Y", "2g", 0, 0.5, 0.2601], ["Ni", "1a", 0, 0, 0], ["Ni", "2g", 0, 0.5, 0.6151], ["Ir", "1b", 0.5, 0.5, 0], ["P", "1c", 0.5, 0.5, 0.5], ["P", "1d", 0, 0, 0.5], ["P", "2g", 0, 0.5, 0.861]], "relaxed_in": "r²SCAN", "starting_structure": "a calculated one from the Alexandria database"}, "values": {"unscreened_plasma_energy_of_free_electrons_eV": 3.52, "least_unscreened_plasma_energy_over_polarisations_eV": 3.02, "polarisation_of_plasmon_and_onset": "across c", "lowest_plasmon_eV": 19.28, "interband_onset_eV": null, "reflectance_percent": {"450 nm": 51, "550 nm": 50, "633 nm": 48, "650 nm": 47}, "permittivity_at_633_nm": {"ε1": 6.3, "ε2": 18}, "dip_in_reflectance": {"wavelength_nm": 670, "reflectance_percent": 46}, "interband_ε2": {"0.5 eV": 44, "0.75 eV": 42, "1 eV": 35, "1.25 eV": 26, "1.5 eV": 18, "2 eV": 18, "3 eV": 13, "5 eV": 8.7}, "colour_CIELAB": {"L*": 76, "a*": -1, "b*": -1, "C*": 1}, "sunlight_absorbed_by_an_opaque_piece_percent": 46, "daylight_through_a_10_nm_film_percent": 24, "width_of_hyperbolic_range_eV": 0.0, "absorption_of_a_small_sphere_in_water_um2_per_um3": {"400 to 700 nm": 14, "700 to 1350 nm": 6.3}, "mean_interband_ε2_from_800_to_2500_nm": 32}, "ground_state": {"method": "r²SCAN", "program": "dft", "energy_above_hull_meV_per_atom": 87, "magnetic_order": "none", "kind_of_order_is_decided_in_this_method": false}, "notes_on_the_results": {"notes": ["The free electrons' plasma energy is 3.52 eV (3.7 across c and 3.0 along c). The plasmon is given for light polarised across c, where the crystal conducts best. That polarisation's ε₁ first rises through zero at 1.46 eV, but with an ε₂ of 20 that is too damped to count as a plasmon. The lowest zero that is sharp, or has little loss, is the plasmon at 19.28 eV.", "For light polarised across c, the ε₂ of the transitions between bands is already over 1 at 0.3 eV, the lowest energy that is looked at, so no onset is given. A clear window, in which it stays under 1 just above the plasmon, is looked for only where the plasmon lies under 5 eV.", "At 633 nm, depending on the polarisation, it reflects 49% across c and 46% along c, a contrast of 3 points.", "The absorption of a small sphere of it in water has no strong, clear peak between 0.5 and 5 eV, but rises to 44 μm² per μm³ by 5 eV. The sphere's plasmon needs ε₁ near −3.5 and a small ε₂.", "From 2.71 eV to 3.26 eV, ε₁ is negative for one polarisation and positive for another, and that is the widest of several such stretches. But to count as hyperbolic it has to be larger in size than ε₂ in both, and no such range is 0.05 eV wide. Within that stretch it comes nearest at 3.00 eV, where ε is −2.1 + 13i across c and 1.3 + 14i along c.", "The remaining notes are on the crystal's structure and ground state.", "The magnetic order is undecided, since the lowest states are too close to rank with confidence."]}, "run_times": {"this_property": ["r²SCAN single point with independent-particle optics (10 atoms, 384 k-points, 192-point k-mesh for the optics, 134 bands, k·p interpolation between the k-points): 88 s on 4 vCPUs (AMD EPYC)."]}}